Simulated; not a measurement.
{"step": "Ru(C6H6)(chd)* → Ru(cyclo[CH2CHCHCHCHCH])(C6H6)* + H*", "covered_by": "NH*, 6 in the cell, or 3.8 a nm²", "abbreviations": {"chd": "1,3-cyclohexadiene, C6H8", "C6H6": "benzene, C6H6"}, "face": "Ru(0001)", "about": "Part of a network of reactions for the thermal atomic layer deposition of Ru on itself. The slab was cut from the crystal at rev-vdW-DF2's lattice (a = 2.711, c = 4.276 Å), and is 6.4 Å thick, with its lowest 50% of atoms held. In rev-vdW-DF2's tests of this slab with Cl, CO and an adatom, a finer k-mesh than the energies' moved an energy of adsorption by up to 0.01 eV (0.5%), a wider cell (where the site was the same) by 0.01 eV (0.6%), and more held layers by 0.07 eV (3.3%), where the percentages are of those energies' mean size.", "method": "Plane-wave PAW DFT in our DFT code. rev-vdW-DF2 made the structures and vibrations, from starts that learned potentials proposed, and r²SCAN+rVV10, optB88-vdW and RPBE are single points on those structures. optB88-vdW is close kin to rev-vdW-DF2, so their agreement shows little. RPBE has no dispersion, so it binds large fragments too weakly, to the slab and to each other. A star marks what is adsorbed. Energies are electronic, with no zero-point energy unless they say so. PET-MAD ran with D3 dispersion. The slab is Ru100, with its lowest 50 atoms held, in a cell of 1.59 nm² by 27.5 Å, with a dipole correction. Its k-mesh is 2×2 shifted for structures and 3×3 shifted for energies, which are extrapolated from a Gaussian smearing of 0.2 eV. Each energy had a search for lower electronic states. rev-vdW-DF2's also tested for a magnet, and the other methods have spin only where it found one. In a bond or a structure the slab's atoms are marked (s) and the layer's (l), and z is from the slab's highest atom under the layer alone. Atoms count as bonded within 1.22 times the sum of their covalent radii plus 0.1 Å, and hollows of different stacking aren't told apart. Wavenumbers are with the slab held still, so by the reduced mass the stretch of a bond to one of its atoms is too low, by up to about half where that atom is much the lighter. The layer is held still too, so the stretch of a heavy atom's bond to one of its light atoms can be several times too low. The layer's copies are spectators, and whatever the equation names is added to them. Every structure has that same count, which stay whole on the slab but are arranged anew, and its energy is taken against the layer alone, as its own search arranged it, which needn't be the lowest way. What is added can squeeze the spectators into the rest of a small cell, which can cost more than on a wide face at this coverage. Only a metal atom that is added, bare or in a complex, may bond to spectators, and not if one of its ligands is their like. Any other bond to one counts as another species, and so as another step. Whether such a layer would form, or last at a process's temperature, isn't tested here. Each reactant and product is at its lowest found, in a cell of its own with the whole layer. But Ru(C6H6)(chd)* was sought by landing the free molecule, so a lower form may lie behind a barrier. A path may pass through such a form, and the values still count from the given one.", "the_layer_alone_in_rev-vdW-DF2": {"copies_by_their_bonds": {"N to 3 Ru": 6}}, "search": "The learned potential PET-MAD began 18 scans and 40 guesses with the bonds half made, tried tops in 112 further arrangements of the spectators, and refined the lowest. DFT tried 3 of its lowest paths, and a lower one may exist. Moves between sites, of the spectators too, are taken to be faster than the step.", "known_errors": ["Against 15 barriers of small molecules on Ru, Rh, Ir and NiAl, derived from measurements (three are those of functionals that match molecular beams, one of them RPBE), the mean absolute error was 0.41 eV (46% of the mean size) in rev-vdW-DF2, 0.50 (55%) in r²SCAN+rVV10, 0.35 (39%) in optB88-vdW and 0.16 (18%) in RPBE. On average rev-vdW-DF2 put the 7 from the gas 0.56 eV (77%) too low, the 5 splittings on the surface 0.29 eV (31%) too low and the 3 recombinations 0.28 eV (22%) too high. In rev-vdW-DF2, 29 differences between them of over 0.2 eV (0.87 on average) were 58% off, and 86% had the right sign. So rev-vdW-DF2 missed our pass mark (0.2 eV and 25%, with differences under 50% off and 85% right in sign). RPBE met it. Trends between faces are barely tested. No measured case had a halogen, a precursor or a large ligand, or was on Mo or a silicide.", "In all 26 whole reactions that were checked against tabulated enthalpies (of metal halides, carbonyls and RuO₄), all four methods put the way from the gaseous precursor to the film too far uphill, by a mean 1.6 to 1.9 eV a molecule (47% to 57% of the mean size). Their spread doesn't show this error, and how it's shared among the steps is unknown.", "That check is of clean faces. Among spectators only two values were checked, water's binding among O on Ru and CO's barrier to burning among O on Rh (with 0.44 of a layer, against the measured 0.5), and the mean absolute error was 0.18 eV (20% of the mean size) in rev-vdW-DF2, 0.33 (37%) in r²SCAN+rVV10, 0.18 (21%) in optB88-vdW and 0.27 (30%) in RPBE. These are too few for a pass.", "A lower arrangement may exist. A fragment that is no step's reactant has seldom had such a start.", "Of 161 random states and tops on covered faces, a search twice as long from another seed found one lower by over 0.1 eV for 29 (18%), by 1.12 eV at most, and only a higher one for 25. It found one for 1 of the 2 that had none.", "In 14 random cases with no spin in the narrower cells, VASP's r²SCAN+rVV10 gave the saddles' heights over their two ends within 0.008 eV of this program's on average (1.0% of their mean size), and 0.04 eV at worst."], "outcome": "The top is a saddle that was converged on DFT's forces, with a negative curvature along its mode. DFT relaxations from its two sides gave the structures before and after it. Those could stop at 0.05 eV/Å, so either may be a shelf and no true minimum.", "top_above_the_reactants_eV": {"covered": {"rev-vdW-DF2": 1.18, "r²SCAN+rVV10": 1.29, "optB88-vdW": 1.03, "RPBE": 0.72, "range": "0.57 eV, 54% of their mean size (0.26 eV without RPBE)"}, "clean": {"r²SCAN+rVV10": 1.35, "optB88-vdW": 1.15, "RPBE": 0.96}}, "top_above_the_free_molecule_eV": {"covered": {"rev-vdW-DF2": 0.04, "r²SCAN+rVV10": -0.2, "optB88-vdW": -0.02, "RPBE": 1.63, "range": "1.83 eV, 387% of their mean size (0.24 eV without RPBE)", "signs": "differ"}, "clean": {"r²SCAN+rVV10": -0.8, "RPBE": 1.16}}, "rise_of_the_top_from_the_clean_face_eV": {"r²SCAN+rVV10": 0.6, "optB88-vdW": 0.49, "RPBE": 0.47, "signs": "agree"}, "rates": {"about": "By transition-state theory, at kT/h over the highest in free energy of the top and the two sides, with no tunnelling, diffusion or count of equivalent paths. Where two fragments meet, a constant is per site, and is to be multiplied by both coverages. The adsorbate's atoms vibrate harmonically on a rigid slab, with imaginary modes and those under 50 cm⁻¹ raised to that, which understates the entropy of what is loosely bound. They leave out the layer's own vibrations and the entropy of its arrangements. The products apart have no energy here, so no rise to them is counted.", "°C": [200, 300, 400], "forward": {"rev-vdW-DF2_zero_point_change_to_the_top_eV": -0.11, "rev-vdW-DF2_prefactor_over_the_top_at_300_°C_per_s": "3.1e+12", "log10_rate_constant_per_s": {"rev-vdW-DF2": [1.1, 3.1, 4.6], "r²SCAN+rVV10": [-0.1, 2.1, 3.7], "optB88-vdW": [2.7, 4.4, 5.6], "RPBE": [6.1, 7.2, 8.0], "range": [6.2, 5.1, 4.3], "range_without_RPBE": [2.8, 2.3, 1.9]}}, "from_the_gas": {"about": "Of an ideal gas that is trapped at every collision, and then either leaves or takes this step, on 15 sites a nm². It assumes a free way to where the path begins, which may be a ready hole in the layer, so the real chance may be orders of magnitude lower.", "collisions_per_site_and_s_at_10_Pa": [5000.0, 4600.0, 4200.0], "log10_chance_per_collision_if_the_way_in_is_free": {"rev-vdW-DF2": [-4.3, -4.4, -4.3], "r²SCAN+rVV10": [-1.7, -2.2, -2.5], "optB88-vdW": [-3.7, -3.8, -3.9], "RPBE": [-21.2, -18.3, -16.2], "range": [19.5, 16.1, 13.7], "range_without_RPBE": [2.6, 2.2, 1.8]}}}, "in_rev-vdW-DF2": {"apart": {"Ru(C6H6)(chd)*": "C to 1 Ru (×4)"}, "along_the_path": {"before": {"eV_against_the_top_on_the_structures_mesh": -0.61, "parting_C8–H10_Å": 1.13, "bonded": "no bond to the slab"}, "top": {"eV_against_the_top_on_the_structures_mesh": 0.0, "parting_C8–H10_Å": 1.6, "bonded": "C to 1 Ru; H to 1 Ru"}, "after": {"eV_against_the_top_on_the_structures_mesh": -0.69, "parting_C8–H10_Å": 2.76, "bonded": "C to 2 Ru; H to 1 Ru; H to 3 Ru"}}, "at_the_top": {"bonds_to_the_slab_Å": {"C8–Ru(s)": [2.3], "H10–Ru(s)": [1.68]}, "own_bonds_Å": {"Ru1–C2": 2.14, "Ru1–C4": 2.13, "C2–C4": 1.43, "Ru1–C6": 2.17, "C4–C6": 1.44, "C6–C8": 1.51, "C8–C11": 1.52, "Ru1–C14": 2.17, "C2–C14": 1.44, "C11–C14": 1.52, "Ru1–C16": 2.25, "Ru1–C18": 2.22, "C16–C18": 1.42, "Ru1–C20": 2.23, "C18–C20": 1.43, "Ru1–C22": 2.23, "C20–C22": 1.42, "Ru1–C24": 2.24, "C22–C24": 1.42, "Ru1–C26": 2.22, "C16–C26": 1.42, "C24–C26": 1.42}, "bader_charge_e": -0.15, "bader_charges_e": {"Ru1": 0.64, "C2": -0.11, "C4": -0.12, "C6": -0.12, "C8": -0.13, "C11": 0.05, "C14": -0.11, "C16": -0.08, "C18": -0.1, "C20": -0.1, "C22": -0.08, "C24": -0.08, "C26": -0.07}, "work_function_eV": {"the_layer_alone": 4.18, "with_it": 3.66}, "wavenumbers_cm-1": "919i 25 32 51 53 57 111 130 131 165 239 297 342 354 370 377 400 423 436 454 525 545 570 599 603 618 632 780 801 816 829 847 849 859 872 890 899 916 918 941 963 967 988 991 998 1002 1015 1047 1086 1107 1119 1126 1127 1174 1194 1241 1291 1311 1342 1373 1394 1398 1418 1420 1421 1476 1485 1761 2671 2832 2860 2970 3015 3026 3037 3052 3071 3077 3083 3090 3096", "to_the_nearest_spectators_Å": ["H12–N(l) 2.72", "C18–H(l) 2.95", "H7–N(l) 3.00"]}}, "notes": ["In RPBE the reactant lies above the free molecule at this structure, so barriers and rates from that state mean little there."], "doubts": ["The barrier to getting through the layer from the gas has no estimate here, and may be what limits this step."], "run_times": ["a search for a fragment's layers with the learned potential PET-MAD (162 atoms): 2,599 s on 16 vCPUs (AMD EPYC).", "anneals by molecular dynamics, and relaxations with a learned potential, and not DFT (112 atoms): 93 s on one shared H100.", "relaxations with a learned potential, and not DFT (112 atoms): 1 s on one shared H100.", "rev-vdW-DF2 relaxation of a slab in our DFT code, 4 runs (112 atoms): 84 to 139 s each on 16 vCPUs (AMD EPYC).", "rev-vdW-DF2 single point on a slab in our DFT code, with a search for lower electronic states, 4 runs (112 to 139 atoms): 53 to 976 s each on 16 vCPUs (AMD EPYC).", "a search for a fragment's poses with the learned potential PET-MAD (127 atoms): 364 s on 16 vCPUs (AMD EPYC).", "a search for a step's saddles with the learned potential PET-MAD, 2 runs (127 to 139 atoms): 2,531 to 5,508 s each on 16 vCPUs (AMD EPYC, Intel Xeon).", "a search for a fragment's poses among spectators with the learned potential PET-MAD (139 atoms): 388 s on 16 vCPUs (Intel Xeon).", "rev-vdW-DF2 search for a saddle and its ends in our DFT code, with the learned potential PET-MAD choosing the steps (139 atoms): 2,119 s on 16 vCPUs (AMD EPYC).", "r²SCAN+rVV10 single point on a slab in our DFT code, with a search for lower electronic states, 2 runs (112 to 139 atoms): 317 to 437 s each on 16 vCPUs (AMD EPYC).", "optB88-vdW single point on a slab in our DFT code, with a search for lower electronic states, 2 runs (112 to 139 atoms): 142 to 458 s each on 16 vCPUs (AMD EPYC, Intel Xeon).", "RPBE single point on a slab in our DFT code, with a search for lower electronic states, 2 runs (112 to 139 atoms): 80 to 103 s each on 16 vCPUs (AMD EPYC).", "rev-vdW-DF2 force constants of an adsorbate by finite differences in our DFT code, 5 runs (139 atoms): 1,310 to 2,791 s each on 16 vCPUs (AMD EPYC, Intel Xeon)."]}